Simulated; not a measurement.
{"subject": "A step of wet etching: the Si–N bond of SiF–NH at a corner of the cage Si₄(NH)₆, whose other corners bear H, attacked in water by HF₂⁻, with 3 further water molecules", "context": "The cluster is a free molecule that stands for one site of silicon nitride, with no lattice to hold it. The etchant is met in buffered and dilute HF. Clusters and etchants are crossed systematically, so this needn't be a workable etch, and one step's rate isn't a film's etch rate.", "cluster_smiles": "F[Si:1]12N[SiH]3N[SiH](N[SiH](N3)[NH:2]1)N2", "etchant_smiles": "[F-:3].F", "numbered_atoms": "1 is the centre, 2 leaves it, and 3 or an atom like it attacks. Protons on N, O, S and halogens are free to move, so the names are of the starting forms.", "total_charge": -1, "method": {"search": "A learned potential (OrbMol-v2), with a correction for the solvent that we fitted to DFT, searched at random for the complexes, intermediates and saddles, with protons passing directly or by way of the other molecules. It kept only paths on which the named etchant breaks the named bond, though a water may bind the centre too, and which leave the cluster's other bonds whole. So an attack by another of the molecules, on another bond or on a capping group may be faster. Most of that search ran on a quicker network that we taught to copy the potential, which then refined the lowest. All structures are closed shells, so no path by way of radicals, or of the solid's own electrons and holes, was searched.", "structures_and_vibrations": "B3LYP-D4 in PySCF, in a C-PCM continuum of water with SMD's radii (but at least 2 Å for metals), then converged the lowest candidates, followed each saddle downhill to both its ends by relaxations in short steps, and gave the vibrations, by differences of its forces. Its basis is def2-SVP on H to F, and def2-TZVP on heavier atoms without the main groups' f functions, with diffuse functions on N, chalcogens and halogens. Every structure, vibration and energy here is from DFT or beyond. ", "energies": "Final energies are single points by PySCF, in the def2-TZVPD basis with density fitting, in SMD's continuum of water at 25 °C, with SMD18's radii for Br and I and at least 2 Å for each metal. Elements past Kr have def2's scalar-relativistic core potentials, and there is no other relativity, no spin–orbit coupling and no counterpoise correction. The second continuum is C-PCM, with 1.2 times the van der Waals radii (1.32 Å for H, and at least 2.4 Å for metals) and no surface tensions. The values in a vacuum are on the same structures. There most ions with two or more negative charges don't bind their last electrons, which only the basis holds in. CCSD(T) is a composite estimate of its basis limit in a vacuum, with ωB97M-V's solvation energy added: Hartree–Fock in quadruple zeta, MP2's correlation extrapolated from triple and quadruple zeta (both by PySCF), and Psi4's DLPNO-CCSD(T) less its local MP2 in triple zeta, with its normal cut-offs, but for a tight one on pairs and looser ones on triples. The bases are jun-cc-pV(n+d)Z for H, B to F and Al to Cl, cc-pwCVnZ for the d block, and aug-cc-pwCVnZ less its highest diffuse shell for the heavier p block, with core potentials from Cu on. The d block's outer cores and the heavier p block's d shells are correlated, and other cores are frozen. On 14 small reactions of ours, the local approximation was 0.014 eV (0.6% of their mean size) from canonical CCSD(T) on average, and at most 0.04 eV (3%), and bound every complex a little too weakly.", "charges_and_bond_orders": "Charges, Wiberg's bond orders (both in intrinsic atomic orbitals) and frontier levels are ωB97M-V's in SMD. Atoms are numbered by their lines in that point's own structure, and angles are in degrees.", "free_energies": "A free energy adds to each method's energy the zero-point and thermal terms of a rigid rotor and harmonic oscillator, with Grimme's free-rotor entropy for soft modes, at 1 mol/L. Each state is the lowest arrangement that was found for it, with no symmetry number or entropy of conformers, so values are for one bond. Changes of conformer and of hydrogen bonds, the moves of protons away from an intermediate's centre or within the reactants' and products' complexes, and a metal's uptake of water are all taken to be fast.", "barriers_and_rates": "The barrier is the largest rise in free energy along the path, from the separate reactants, their complex, or any intermediate that is reached before that rise's top. B3LYP-D4, with estimated thermal terms, judges which minima off the path are so reached. But where such a minimum seemed deep enough to raise the barrier, and its way in lay within about 30 kJ/mol of that top, ωB97M-V at 25 °C settles it for all methods. Every method's barrier is along the path that is lowest by ωB97M-V, which needn't be its own lowest. Rates are Eyring's, with no tunnelling or recrossing. The continuum is that of pure water at 25 °C at every temperature, which is a rough stand-in for a hot or concentrated bath, and its own entropy is counted in the energy. Bringing molecules together costs a gas's entropy here, so a barrier from the separate reactants probably grows too fast with temperature, by roughly 15 kJ/mol in 100 K, and these rates give no reliable activation energy."}, "known_errors": "These calculations missed their check against measurements, in every method. On 31 measured rates of molecules in water, ωB97M-V's barriers are 13 kJ/mol (17%) off on average, which is over a hundredfold in rate. It orders 49 of 53 clearly different pairs of molecules' rates rightly, but its differences are about as far off as the measured ones are large. Against 19 etch rates of Si, Ge and their compounds, each taken as one site's barrier, it's 27 kJ/mol (30%) off, and orders only 16 of 21 clear pairs rightly, so it doesn't predict selectivities. Its 22 activation energies are 30 kJ/mol (51%) too low on average. No molecule tested an oxidation, fluoride's attack on Si, or any bond of Si or Ge but Si–O, and nothing tested HfO₂, ZrO₂, a low-k film or any III–V compound but AlN. For Si–N bonds, ωB97M-V's barriers are 38 kJ/mol (40%) too low on average against six etch rates of silicon nitride, and they wrongly make it faster than silica in dilute HF. In our own tests, three new searches in place of the one, with an earlier and less thorough way of following them up, moved 102 barriers by 4 kJ/mol (6%) on average, 13 of them by over 10, and by at most 26. Converging and vibrating the structures again in a triple-zeta basis on every atom moved 21 smaller cases' barriers by 1.2 kJ/mol (1.4%) on average, and by at most 4. The forces leave out the grid's response. Adding it, on a finer grid, moved 34 structures' free energies by 0.3 kJ/mol on average (0.4% of a typical barrier), and by at most 3.", "separate_reactants": {"about": "The zero of every level is the cluster alone at 1 mol/L, and the etchant together with its waters at 1 mol/L, each in the continuum. The etchant's waters are arranged as in a further search, for forms with fewer hydrogen bonds, whose softer vibrations lower the free energy. ", "cluster": {"centre": "Si2", "centre's_charge": 1.85, "centre's_neighbours": [{"atoms": "Si2–N10", "group": "NH(Si), which leaves", "length_ang": 1.723, "bond_order": 0.77, "charge": -1.21, "hydrogen_bonds_accepted": 0}, {"atoms": "Si2–F1", "group": "F", "length_ang": 1.61, "bond_order": 0.65, "charge": -0.57, "hydrogen_bonds_accepted": 0, "angle_from_the_leaving_atom": 111}, {"atoms": "Si2–N3", "group": "NH(Si)", "length_ang": 1.723, "bond_order": 0.78, "charge": -1.21, "hydrogen_bonds_accepted": 0, "angle_from_the_leaving_atom": 109}, {"atoms": "Si2–N11", "group": "NH(Si)", "length_ang": 1.724, "bond_order": 0.76, "charge": -1.21, "hydrogen_bonds_accepted": 0, "angle_from_the_leaving_atom": 107}], "highest_filled_eV": -9.376, "lowest_empty_eV": 0.74}, "etchant_with_its_waters": {"molecules": "HF₂⁻ + 3 H₂O", "highest_filled_eV": -11.33, "imaginary_modes_counted_as_real_per_cm": ["52i"]}}, "mechanism": "associative: the centre takes a new group, and the bond breaks afterwards", "lowest_path_found": [{"point": "the reactants' complex", "molecules": "Si₄H₉N₆F + HF₂⁻ + 3 H₂O", "free_energy_at_25_C_kJ_per_mol": {"ωB97M-V": 38.0, "PBE0-D3(BJ)": 28.9, "r²SCAN-D4": 30.4, "LC-ωPBE-D3(BJ)": 33.9, "ωB97M-V in C-PCM": 40.4}, "energy_without_thermal_terms_by_ωB97M-V_kJ_per_mol": -34.1, "centre": "Si2", "centre's_charge": 1.84, "centre's_neighbours": [{"atoms": "Si2–N10", "group": "NH(Si), which leaves", "length_ang": 1.716, "bond_order": 0.79, "charge": -1.2, "hydrogen_bonds_accepted": 1}, {"atoms": "Si2–F1", "group": "F", "length_ang": 1.605, "bond_order": 0.66, "charge": -0.56, "hydrogen_bonds_accepted": 0, "angle_from_the_leaving_atom": 112}, {"atoms": "Si2–N3", "group": "NH(Si)", "length_ang": 1.736, "bond_order": 0.75, "charge": -1.18, "hydrogen_bonds_accepted": 1, "angle_from_the_leaving_atom": 108}, {"atoms": "Si2–N11", "group": "NH(Si)", "length_ang": 1.737, "bond_order": 0.74, "charge": -1.19, "hydrogen_bonds_accepted": 1, "angle_from_the_leaving_atom": 108}]}, {"point": "saddle 1", "what": "Between the two ends of its descents, Si2–F12 forms and H26 moves from F13 to N3.", "unstable_mode_per_cm": "145i", "that_mode_mostly_changes": ["Si2–F12"], "free_energy_at_25_C_kJ_per_mol": {"ωB97M-V": 45.8, "PBE0-D3(BJ)": 46.4, "r²SCAN-D4": 36.7, "LC-ωPBE-D3(BJ)": 45.3, "ωB97M-V in C-PCM": 54.4}, "energy_without_thermal_terms_by_ωB97M-V_kJ_per_mol": -21.9, "centre": "Si2", "centre's_charge": 1.8, "centre's_neighbours": [{"atoms": "Si2–N10", "group": "NH(Si), which leaves", "length_ang": 1.729, "bond_order": 0.77, "charge": -1.19, "hydrogen_bonds_accepted": 0}, {"atoms": "Si2–F1", "group": "F", "length_ang": 1.613, "bond_order": 0.64, "charge": -0.57, "hydrogen_bonds_accepted": 0, "angle_from_the_leaving_atom": 119}, {"atoms": "Si2–N3", "group": "NH(Si)", "length_ang": 1.81, "bond_order": 0.63, "charge": -1.11, "hydrogen_bonds_accepted": 1, "angle_from_the_leaving_atom": 100}, {"atoms": "Si2–N11", "group": "NH(Si)", "length_ang": 1.732, "bond_order": 0.77, "charge": -1.19, "hydrogen_bonds_accepted": 0, "angle_from_the_leaving_atom": 115}, {"atoms": "Si2–F12", "group": "F", "length_ang": 2.313, "bond_order": 0.18, "charge": -0.64, "hydrogen_bonds_accepted": 3, "angle_from_the_leaving_atom": 81}], "other_changing_bonds": [{"atoms": "N3–H26", "length_ang": 1.406, "bond_order": 0.33}, {"atoms": "F13–H26", "length_ang": 1.067, "bond_order": 0.48}], "other_imaginary_modes_counted_as_real_per_cm": ["34i"]}, {"point": "intermediate 1", "what": "an adduct", "molecules": "Si₄H₁₀N₆F₂ + F⁻ + 3 H₂O", "free_energy_at_25_C_kJ_per_mol": {"ωB97M-V": -17.5, "PBE0-D3(BJ)": -16.3, "r²SCAN-D4": -26.2, "LC-ωPBE-D3(BJ)": -16.0, "ωB97M-V in C-PCM": -8.5}, "energy_without_thermal_terms_by_ωB97M-V_kJ_per_mol": -99.6, "note": "It's the same molecule as intermediate 2, but for its conformer and any protons away from the centre, with a like group named as the one that leaves. So no saddle need be crossed between them.", "centre": "Si2", "centre's_charge": 1.86, "centre's_neighbours": [{"atoms": "Si2–N10", "group": "NH(Si), which leaves", "length_ang": 1.754, "bond_order": 0.72, "charge": -1.18, "hydrogen_bonds_accepted": 1}, {"atoms": "Si2–F1", "group": "F", "length_ang": 1.692, "bond_order": 0.53, "charge": -0.64, "hydrogen_bonds_accepted": 0, "angle_from_the_leaving_atom": 95}, {"atoms": "Si2–N3", "group": "NH₂(Si)", "length_ang": 2.088, "bond_order": 0.37, "charge": -0.97, "hydrogen_bonds_accepted": 0, "angle_from_the_leaving_atom": 89}, {"atoms": "Si2–N11", "group": "NH(Si)", "length_ang": 1.74, "bond_order": 0.76, "charge": -1.21, "hydrogen_bonds_accepted": 0, "angle_from_the_leaving_atom": 117}, {"atoms": "Si2–F13", "group": "F", "length_ang": 1.642, "bond_order": 0.6, "charge": -0.59, "hydrogen_bonds_accepted": 0, "angle_from_the_leaving_atom": 122}], "imaginary_modes_counted_as_real_per_cm": ["4i"]}, {"point": "intermediate 2", "what": "an adduct", "molecules": "Si₄H₁₀N₆F₂ + F⁻ + 3 H₂O", "free_energy_at_25_C_kJ_per_mol": {"ωB97M-V": -21.3, "PBE0-D3(BJ)": -18.7, "r²SCAN-D4": -29.6, "LC-ωPBE-D3(BJ)": -18.0, "ωB97M-V in C-PCM": -14.2}, "energy_without_thermal_terms_by_ωB97M-V_kJ_per_mol": -107.0, "note": "It's the same molecule as intermediate 1, but for its conformer and any protons away from the centre, with a like group named as the one that leaves. So no saddle need be crossed between them.", "centre": "Si2", "centre's_charge": 1.85, "centre's_neighbours": [{"atoms": "Si2–N10", "group": "NH₂(Si), which leaves", "length_ang": 2.053, "bond_order": 0.4, "charge": -0.97, "hydrogen_bonds_accepted": 0}, {"atoms": "Si2–F1", "group": "F", "length_ang": 1.699, "bond_order": 0.52, "charge": -0.64, "hydrogen_bonds_accepted": 0, "angle_from_the_leaving_atom": 170}, {"atoms": "Si2–N3", "group": "NH(Si)", "length_ang": 1.753, "bond_order": 0.72, "charge": -1.18, "hydrogen_bonds_accepted": 1, "angle_from_the_leaving_atom": 91}, {"atoms": "Si2–N11", "group": "NH(Si)", "length_ang": 1.741, "bond_order": 0.75, "charge": -1.2, "hydrogen_bonds_accepted": 0, "angle_from_the_leaving_atom": 91}, {"atoms": "Si2–F12", "group": "F", "length_ang": 1.654, "bond_order": 0.59, "charge": -0.58, "hydrogen_bonds_accepted": 1, "angle_from_the_leaving_atom": 82}]}, {"point": "saddle 2", "what": "Between the two ends of its descents, Si2–N10 breaks.", "unstable_mode_per_cm": "159i", "that_mode_mostly_changes": ["Si2–N10"], "free_energy_at_25_C_kJ_per_mol": {"ωB97M-V": -18.7, "PBE0-D3(BJ)": -12.8, "r²SCAN-D4": -25.7, "LC-ωPBE-D3(BJ)": -10.0, "ωB97M-V in C-PCM": -12.5}, "energy_without_thermal_terms_by_ωB97M-V_kJ_per_mol": -99.1, "centre": "Si2", "centre's_charge": 1.9, "centre's_neighbours": [{"atoms": "Si2–N10", "group": "NH₂(Si), which leaves", "length_ang": 2.515, "bond_order": 0.18, "charge": -1.0, "hydrogen_bonds_accepted": 0}, {"atoms": "Si2–F1", "group": "F", "length_ang": 1.651, "bond_order": 0.58, "charge": -0.61, "hydrogen_bonds_accepted": 0, "angle_from_the_leaving_atom": 169}, {"atoms": "Si2–N3", "group": "NH(Si)", "length_ang": 1.725, "bond_order": 0.77, "charge": -1.19, "hydrogen_bonds_accepted": 1, "angle_from_the_leaving_atom": 85}, {"atoms": "Si2–N11", "group": "NH(Si)", "length_ang": 1.711, "bond_order": 0.8, "charge": -1.21, "hydrogen_bonds_accepted": 0, "angle_from_the_leaving_atom": 85}, {"atoms": "Si2–F12", "group": "F", "length_ang": 1.626, "bond_order": 0.61, "charge": -0.57, "hydrogen_bonds_accepted": 1, "angle_from_the_leaving_atom": 75}]}, {"point": "the products' complex", "molecules": "Si₄H₁₂N₆OF₂ + F⁻ + 2 H₂O", "free_energy_at_25_C_kJ_per_mol": {"ωB97M-V": -93.4, "PBE0-D3(BJ)": -86.6, "r²SCAN-D4": -107.0, "LC-ωPBE-D3(BJ)": -88.1, "ωB97M-V in C-PCM": -87.1}, "energy_without_thermal_terms_by_ωB97M-V_kJ_per_mol": -175.0, "centre": "Si2", "centre's_charge": 1.89, "centre's_neighbours": [{"atoms": "Si2–N10", "group": "NH₂(Si), which leaves", "length_ang": 4.465, "bond_order": 0, "charge": -1.05, "hydrogen_bonds_accepted": 0}, {"atoms": "Si2–F1", "group": "F", "length_ang": 1.647, "bond_order": 0.58, "charge": -0.6, "hydrogen_bonds_accepted": 0}, {"atoms": "Si2–N3", "group": "NH(Si)", "length_ang": 1.74, "bond_order": 0.74, "charge": -1.2, "hydrogen_bonds_accepted": 1}, {"atoms": "Si2–N11", "group": "NH₂(Si)", "length_ang": 2.072, "bond_order": 0.39, "charge": -0.97, "hydrogen_bonds_accepted": 0}, {"atoms": "Si2–F13", "group": "F", "length_ang": 1.694, "bond_order": 0.52, "charge": -0.65, "hydrogen_bonds_accepted": 0}, {"atoms": "Si2–O15", "group": "OH", "length_ang": 1.652, "bond_order": 0.76, "charge": -0.94, "hydrogen_bonds_accepted": 0}]}], "barrier": {"at_25_C_kJ_per_mol": {"ωB97M-V": 45.8, "PBE0-D3(BJ)": 46.4, "r²SCAN-D4": 36.7, "LC-ωPBE-D3(BJ)": 45.3, "ωB97M-V in C-PCM": 54.4}, "range_over_the_methods_kJ_per_mol": 17.7, "that_range_as_percent_of_ωB97M-V's_barrier": 39, "by_ωB97M-V_it_runs": "from the separate reactants to saddle 1", "its_parts_by_ωB97M-V_kJ_per_mol": {"energy_in_a_vacuum": -33.1, "the_continuum": 11.1, "zero_point_energy": 8.2, "thermal_enthalpy": -2.1, "minus_T_times_entropy": 61.6}, "the_same_rise_by_the_structures'_B3LYP-D4_kJ_per_mol": 42.1}, "rates": [{"celsius": 25, "barrier_by_ωB97M-V_kJ_per_mol": 45.8, "log10_of_the_rate_per_second_with_1_mol_per_L_of_etchant": {"ωB97M-V": 4.8, "PBE0-D3(BJ)": 4.7, "r²SCAN-D4": 6.4, "LC-ωPBE-D3(BJ)": 4.9, "ωB97M-V in C-PCM": 3.3}, "log10_of_the_dilute_rate_constant_from_the_separate_reactants_by_ωB97M-V_L_per_mol_s": 4.8}, {"celsius": 80, "barrier_by_ωB97M-V_kJ_per_mol": 57.5, "log10_of_the_rate_per_second_with_1_mol_per_L_of_etchant": {"ωB97M-V": 4.4, "PBE0-D3(BJ)": 4.3, "r²SCAN-D4": 5.7, "LC-ωPBE-D3(BJ)": 4.4, "ωB97M-V in C-PCM": 3.1}}], "another_path": {"mechanism": "associative: the centre takes a new group, and the bond breaks afterwards", "points": ["the reactants' complex", {"point": "saddle 3", "what": "Between the two ends of its descents, Si2–O15 forms and H19 moves from O15 to F12.", "unstable_mode_per_cm": "92i", "that_mode_mostly_changes": ["Si2–O15"], "free_energy_at_25_C_kJ_per_mol": {"ωB97M-V": 73.6, "PBE0-D3(BJ)": 68.2, "r²SCAN-D4": 62.5, "LC-ωPBE-D3(BJ)": 69.3, "ωB97M-V in C-PCM": 79.7}, "energy_without_thermal_terms_by_ωB97M-V_kJ_per_mol": -12.2, "centre": "Si2", "centre's_charge": 1.83, "centre's_neighbours": [{"atoms": "Si2–N10", "group": "NH(Si), which leaves", "length_ang": 1.708, "bond_order": 0.82, "charge": -1.21, "hydrogen_bonds_accepted": 0}, {"atoms": "Si2–F1", "group": "F", "length_ang": 1.603, "bond_order": 0.66, "charge": -0.56, "hydrogen_bonds_accepted": 0, "angle_from_the_leaving_atom": 118}, {"atoms": "Si2–N3", "group": "NH(Si)", "length_ang": 1.724, "bond_order": 0.77, "charge": -1.18, "hydrogen_bonds_accepted": 1, "angle_from_the_leaving_atom": 114}, {"atoms": "Si2–N11", "group": "NH₂(Si)", "length_ang": 1.834, "bond_order": 0.59, "charge": -1.0, "hydrogen_bonds_accepted": 0, "angle_from_the_leaving_atom": 102}, {"atoms": "Si2–O15", "group": "OH₂", "length_ang": 2.597, "bond_order": 0.13, "charge": -0.8, "hydrogen_bonds_accepted": 0, "angle_from_the_leaving_atom": 84}]}, {"point": "intermediate 3", "what": "an adduct", "molecules": "Si₄H₁₁N₆OF + HF + F⁻ + 2 H₂O", "free_energy_at_25_C_kJ_per_mol": {"ωB97M-V": 7.5, "PBE0-D3(BJ)": 1.7, "r²SCAN-D4": -7.4, "LC-ωPBE-D3(BJ)": 2.6, "ωB97M-V in C-PCM": 10.3}, "energy_without_thermal_terms_by_ωB97M-V_kJ_per_mol": -77.9, "centre": "Si2", "centre's_charge": 1.81, "centre's_neighbours": [{"atoms": "Si2–N10", "group": "NH(Si), which leaves", "length_ang": 1.795, "bond_order": 0.65, "charge": -1.13, "hydrogen_bonds_accepted": 1}, {"atoms": "Si2–F1", "group": "F", "length_ang": 1.704, "bond_order": 0.5, "charge": -0.65, "hydrogen_bonds_accepted": 0, "angle_from_the_leaving_atom": 92}, {"atoms": "Si2–N3", "group": "NH(Si)", "length_ang": 1.756, "bond_order": 0.72, "charge": -1.18, "hydrogen_bonds_accepted": 1, "angle_from_the_leaving_atom": 115}, {"atoms": "Si2–N11", "group": "NH₂(Si)", "length_ang": 2.119, "bond_order": 0.36, "charge": -0.97, "hydrogen_bonds_accepted": 0, "angle_from_the_leaving_atom": 87}, {"atoms": "Si2–O15", "group": "OH", "length_ang": 1.647, "bond_order": 0.79, "charge": -0.91, "hydrogen_bonds_accepted": 0, "angle_from_the_leaving_atom": 121}]}, {"point": "saddle 4", "what": "Between the two ends of its descents, H19 moves from F12 to N10.", "unstable_mode_per_cm": "93i", "that_mode_mostly_changes": ["F12–H19"], "free_energy_at_25_C_kJ_per_mol": {"ωB97M-V": 28.4, "PBE0-D3(BJ)": 25.8, "r²SCAN-D4": 14.0, "LC-ωPBE-D3(BJ)": 22.1, "ωB97M-V in C-PCM": 34.4}, "energy_without_thermal_terms_by_ωB97M-V_kJ_per_mol": -70.2, "centre": "Si2", "centre's_charge": 1.82, "centre's_neighbours": [{"atoms": "Si2–N10", "group": "NH₂(Si), which leaves", "length_ang": 1.871, "bond_order": 0.54, "charge": -0.98, "hydrogen_bonds_accepted": 0}, {"atoms": "Si2–F1", "group": "F", "length_ang": 1.703, "bond_order": 0.51, "charge": -0.65, "hydrogen_bonds_accepted": 0, "angle_from_the_leaving_atom": 89}, {"atoms": "Si2–N3", "group": "NH(Si)", "length_ang": 1.746, "bond_order": 0.74, "charge": -1.18, "hydrogen_bonds_accepted": 1, "angle_from_the_leaving_atom": 117}, {"atoms": "Si2–N11", "group": "NH₂(Si)", "length_ang": 2.025, "bond_order": 0.42, "charge": -0.99, "hydrogen_bonds_accepted": 0, "angle_from_the_leaving_atom": 84}, {"atoms": "Si2–O15", "group": "OH", "length_ang": 1.64, "bond_order": 0.8, "charge": -0.91, "hydrogen_bonds_accepted": 0, "angle_from_the_leaving_atom": 118}], "other_changing_bonds": [{"atoms": "N10–H19", "length_ang": 1.072, "bond_order": 0.72}, {"atoms": "F12–H19", "length_ang": 1.619, "bond_order": 0.12}]}, {"point": "intermediate 4", "what": "an adduct", "molecules": "Si₄H₁₂N₆OF⁺ + 2 F⁻ + 2 H₂O", "free_energy_at_25_C_kJ_per_mol": {"ωB97M-V": 6.2, "PBE0-D3(BJ)": 1.9, "r²SCAN-D4": -9.8, "LC-ωPBE-D3(BJ)": 0.9, "ωB97M-V in C-PCM": 11.0}, "energy_without_thermal_terms_by_ωB97M-V_kJ_per_mol": -82.3, "centre": "Si2", "centre's_charge": 1.82, "centre's_neighbours": [{"atoms": "Si2–N10", "group": "NH₂(Si), which leaves", "length_ang": 1.851, "bond_order": 0.55, "charge": -1.01, "hydrogen_bonds_accepted": 0}, {"atoms": "Si2–F1", "group": "F", "length_ang": 1.703, "bond_order": 0.5, "charge": -0.65, "hydrogen_bonds_accepted": 0, "angle_from_the_leaving_atom": 90}, {"atoms": "Si2–N3", "group": "NH(Si)", "length_ang": 1.739, "bond_order": 0.76, "charge": -1.2, "hydrogen_bonds_accepted": 0, "angle_from_the_leaving_atom": 114}, {"atoms": "Si2–N11", "group": "NH₂(Si)", "length_ang": 2.089, "bond_order": 0.38, "charge": -0.97, "hydrogen_bonds_accepted": 0, "angle_from_the_leaving_atom": 88}, {"atoms": "Si2–O15", "group": "OH", "length_ang": 1.633, "bond_order": 0.82, "charge": -0.93, "hydrogen_bonds_accepted": 0, "angle_from_the_leaving_atom": 118}]}, {"point": "saddle 5", "what": "Between the two ends of its descents, Si2–F12 forms and Si2–N10 breaks.", "unstable_mode_per_cm": "116i", "that_mode_mostly_changes": ["Si2–F12"], "free_energy_at_25_C_kJ_per_mol": {"ωB97M-V": 38.8, "PBE0-D3(BJ)": 39.3, "r²SCAN-D4": 26.0, "LC-ωPBE-D3(BJ)": 36.4, "ωB97M-V in C-PCM": 42.9}, "energy_without_thermal_terms_by_ωB97M-V_kJ_per_mol": -49.4, "centre": "Si2", "centre's_charge": 1.82, "centre's_neighbours": [{"atoms": "Si2–N10", "group": "NH₂(Si), which leaves", "length_ang": 1.978, "bond_order": 0.46, "charge": -0.96, "hydrogen_bonds_accepted": 0}, {"atoms": "Si2–F1", "group": "F", "length_ang": 1.685, "bond_order": 0.54, "charge": -0.63, "hydrogen_bonds_accepted": 0, "angle_from_the_leaving_atom": 83}, {"atoms": "Si2–N3", "group": "NH(Si)", "length_ang": 1.743, "bond_order": 0.71, "charge": -1.21, "hydrogen_bonds_accepted": 0, "angle_from_the_leaving_atom": 100}, {"atoms": "Si2–N11", "group": "NH₂(Si)", "length_ang": 1.963, "bond_order": 0.47, "charge": -0.97, "hydrogen_bonds_accepted": 0, "angle_from_the_leaving_atom": 87}, {"atoms": "Si2–F12", "group": "F", "length_ang": 2.586, "bond_order": 0.11, "charge": -0.74, "hydrogen_bonds_accepted": 1, "angle_from_the_leaving_atom": 68}, {"atoms": "Si2–O15", "group": "OH", "length_ang": 1.671, "bond_order": 0.74, "charge": -0.94, "hydrogen_bonds_accepted": 0, "angle_from_the_leaving_atom": 150}]}, "the products' complex"], "barrier_at_25_C_kJ_per_mol": {"ωB97M-V": 73.6, "PBE0-D3(BJ)": 68.2, "r²SCAN-D4": 62.5, "LC-ωPBE-D3(BJ)": 69.3, "ωB97M-V in C-PCM": 79.7}}, "net_reaction": {"about": "That bond's reaction with the neutral reagent, between separate molecules in the continuum with no explicit water, each at 1 mol/L but for water, which is pure. Against eight measured equilibria, ωB97M-V's net reactions are 28 kJ/mol (109%) too favourable for the four in which HF replaces a borate's OH, and 6 (47%) off on average for the rest. Against the NBS tables (Wagman et al., J. Phys. Chem. Ref. Data 11, Suppl. 2, 1982), ωB97M-V in SMD hydrates a lone HF 14 kJ/mol (43%) too weakly, and a water 4 kJ/mol (16%) too strongly, which by itself makes the side with HF too high.", "smiles": "F + F[Si]12N[SiH]3N[SiH](N[SiH](N3)N1)N2 >> N[SiH]1N[SiH]2N[SiH](N1)N[Si](F)(F)N2", "free_energy_at_25_C_kJ_per_mol": {"ωB97M-V": -132.8, "PBE0-D3(BJ)": -130.0, "r²SCAN-D4": -142.4, "LC-ωPBE-D3(BJ)": -128.1, "CCSD(T)": -135.7, "ωB97M-V in C-PCM": -134.0}, "energy_without_thermal_terms_by_ωB97M-V_kJ_per_mol": -160.9}, "other_saddles_or_held_points": {"about": "These are the structures' own B3LYP-D4 energies, with no thermal terms, above the reactants' complex. None is on the paths above.", "list": [{"between": ["the products' complex", "an adduct"], "is_a_saddle": true, "energy_kJ_per_mol": -50.7, "changing_bonds_ang": ["Si–N 2.73"]}, {"between": ["intermediate 4", "an adduct"], "is_a_saddle": true, "energy_kJ_per_mol": 8.7, "changing_bonds_ang": ["Si–F 2.56"]}, {"between": ["the reactants' complex", "intermediate 2"], "is_a_saddle": true, "energy_kJ_per_mol": 17.9, "changing_bonds_ang": ["Si–F 2.47"]}]}, "starts_in_the_search": 9156, "series": ["SiR with three bridges to the cage Si₄(NH)₆, in which what changes is the group R on the centre", "SiF–NH at a corner of the cage Si₄(NH)₆, whose other corners bear H with each etchant"], "structures_ang": {"the separate cluster": ["F -3.182 -0.914 0.472", "Si -1.645 -0.491 0.247", "N -1.449 1.211 0.435", "Si 0.210 1.754 0.181", "N 0.699 1.218 -1.409", "Si 0.542 -0.492 -1.682", "N 1.494 -1.268 -0.445", "Si 1.072 -0.870 1.192", "N 1.202 0.872 1.303", "N -0.619 -1.300 1.371", "N -1.114 -0.940 -1.330", "H -2.144 1.780 -0.058", "H 0.301 3.217 0.324", "H 0.364 1.815 -2.169", "H 0.946 -0.889 -3.042", "H 2.503 -1.236 -0.612", "H 1.910 -1.532 2.207", "H 1.172 1.246 2.256", "H -0.931 -1.275 2.346", "H -1.331 -1.907 -1.588"], "the reactants' complex": ["F 1.366 0.955 1.912", "Si 0.648 0.014 0.827", "N 1.837 -0.688 -0.225", "Si 1.133 -1.794 -1.406", "N 0.248 -2.985 -0.503", "Si -1.000 -2.380 0.551", "N -2.062 -1.440 -0.453", "Si -1.301 -0.137 -1.321", "N -0.036 -0.848 -2.274", "N -0.471 0.881 -0.144", "N -0.213 -1.250 1.652", "F -2.226 2.402 1.520", "F -0.722 3.930 2.395", "O -2.409 0.169 2.999", "O 0.962 2.896 -1.652", "O 3.270 1.278 -1.727", "H 2.612 -1.115 0.297", "H 2.163 -2.380 -2.276", "H -0.018 -3.813 -1.042", "H -1.697 -3.448 1.285", "H -2.964 -1.195 -0.037", "H -2.265 0.656 -2.101", "H 0.358 -0.209 -2.970", "H -1.127 1.446 0.428", "H 0.322 -1.716 2.393", "H -1.402 3.242 2.001", "H -1.681 -0.357 2.603", "H -2.392 1.010 2.484", "H 1.828 2.443 -1.740", "H 0.433 2.250 -1.129", "H 4.002 1.588 -1.172", "H 2.805 0.597 -1.178"], "saddle 1": ["F 1.177 -0.306 -2.196", "Si 0.588 -0.041 -0.718", "N 2.158 0.286 0.120", "Si 2.078 0.728 1.846", "N 1.018 2.091 1.975", "Si -0.528 1.859 1.214", "N -1.211 0.431 1.974", "Si -0.246 -1.031 1.905", "N 1.293 -0.617 2.597", "N 0.021 -1.378 0.219", "N -0.256 1.449 -0.458", "F -1.317 -0.531 -1.936", "F 3.635 -1.684 -0.111", "O -1.581 1.273 -3.841", "O -1.032 -2.965 -2.912", "O -3.261 -0.270 -0.072", "H 2.650 1.021 -0.403", "H 3.428 0.999 2.363", "H 1.463 3.000 1.824", "H -1.411 3.030 1.350", "H -1.594 0.617 2.906", "H -0.900 -2.155 2.596", "H 1.910 -1.409 2.792", "H -0.768 -1.855 -0.219", "H -1.098 1.536 -1.030", "H 2.987 -0.842 -0.015", "H -0.965 1.976 -3.589", "H -1.477 0.588 -3.132", "H -1.140 -2.048 -2.554", "H -0.312 -3.346 -2.388", "H -2.701 -0.024 0.695", "H -2.609 -0.384 -0.802"], "intermediate 1": ["F -1.796 -1.556 -2.482", "Si -1.239 -0.585 -1.212", "N -0.529 0.861 0.118", "Si -0.084 0.434 1.794", "N -1.464 -0.355 2.444", "Si -2.070 -1.665 1.469", "N -0.700 -2.738 1.297", "Si 0.715 -2.073 0.524", "N 1.179 -0.711 1.514", "N 0.288 -1.432 -1.045", "N -2.501 -1.014 -0.094", "F 1.573 2.356 -1.087", "F -1.388 0.730 -2.185", "O 3.248 1.198 0.603", "O 2.123 0.238 -2.568", "O -0.258 4.104 -1.671", "H 0.249 1.350 -0.369", "H 0.333 1.601 2.586", "H 1.960 1.093 -2.096", "H -3.234 -2.343 2.064", "H -0.961 -3.671 0.964", "H 1.786 -3.075 0.396", "H 1.657 -1.002 2.373", "H 0.343 -2.177 -1.747", "H 0.078 4.969 -1.397", "H -3.243 -1.546 -0.554", "H 2.669 0.457 0.876", "H 2.680 1.699 -0.034", "H -1.299 1.538 0.136", "H 1.588 -0.393 -2.038", "H -2.176 0.245 2.866", "H 0.470 3.462 -1.444"], "intermediate 2": ["F 0.821 2.348 -2.409", "Si 0.781 0.994 -1.384", "N -0.552 1.603 -0.423", "Si -0.371 1.671 1.316", "N 1.234 2.263 1.646", "Si 2.575 1.356 0.997", "N 2.391 -0.243 1.666", "Si 0.856 -0.952 1.350", "N -0.407 0.052 1.940", "N 0.666 -0.827 -0.442", "N 2.369 1.263 -0.726", "F 0.544 0.060 -2.728", "F -1.810 -2.241 -0.771", "O -0.921 -2.427 -3.236", "O -2.584 -2.124 1.716", "O -2.946 0.134 -1.103", "H -0.849 2.511 -0.792", "H -1.418 2.524 1.905", "H 1.368 2.523 2.628", "H 3.878 1.953 1.340", "H 3.191 -0.874 1.579", "H 0.758 -2.357 1.777", "H -1.313 -0.432 1.974", "H 1.375 -1.395 -0.919", "H 2.845 2.024 -1.214", "H -1.291 -2.414 -2.315", "H -0.370 -1.627 -3.262", "H -0.245 -1.257 -0.695", "H -3.498 -1.804 1.697", "H -2.320 -2.200 0.759", "H -2.598 -0.786 -1.011", "H -2.164 0.681 -0.861"], "saddle 2": ["F -0.755 2.255 -2.778", "Si -0.120 1.156 -1.722", "N -1.115 1.436 -0.341", "Si -0.414 1.762 1.238", "N 0.997 2.740 0.958", "Si 2.240 2.051 -0.051", "N 2.708 0.595 0.767", "Si 1.421 -0.511 1.108", "N 0.163 0.307 1.970", "N 0.691 -0.855 -0.448", "N 1.498 1.697 -1.588", "F -0.453 -0.109 -2.688", "F -1.526 -2.783 0.004", "O -1.203 -2.987 -2.586", "O -1.307 -2.409 2.570", "O -3.110 -0.681 -0.098", "H -1.833 2.130 -0.572", "H -1.428 2.439 2.067", "H 1.378 3.123 1.828", "H 3.387 2.952 -0.261", "H 3.593 0.165 0.490", "H 1.910 -1.698 1.839", "H -0.534 -0.346 2.347", "H 1.324 -1.243 -1.150", "H 1.783 2.317 -2.350", "H -1.340 -2.959 -1.602", "H -0.921 -2.084 -2.800", "H -0.128 -1.474 -0.390", "H -0.540 -2.914 2.877", "H -1.365 -2.600 1.593", "H -2.560 -1.504 -0.065", "H -2.441 0.034 -0.167"], "the products' complex": ["F 1.491 1.561 -1.303", "Si 0.283 1.890 -0.233", "N -1.267 1.121 -0.413", "Si -1.663 -0.522 -0.838", "N -0.940 -1.561 0.344", "Si 0.768 -1.443 0.408", "N 1.375 -1.788 -1.150", "Si 0.613 -1.603 -2.694", "N -0.978 -1.017 -2.340", "N 1.578 -0.607 -3.701", "N 1.083 0.284 0.804", "F 0.313 1.427 3.273", "F -0.155 3.242 -1.156", "O -0.027 -1.029 4.147", "O 0.612 2.832 1.084", "O -2.220 1.301 2.416", "H -1.912 1.781 -0.857", "H -3.135 -0.617 -0.873", "H 1.747 0.365 -3.448", "H 1.393 -2.268 1.456", "H 2.378 -1.974 -1.201", "H 0.536 -2.885 -3.438", "H -1.478 -0.680 -3.165", "H 1.563 -0.733 -4.711", "H 2.092 0.473 0.782", "H 0.811 0.457 1.790", "H -0.814 -1.328 3.669", "H 0.108 -0.094 3.841", "H -1.324 1.364 2.827", "H 0.591 2.383 1.968", "H -1.409 -1.578 1.252", "H -2.014 1.244 1.459"], "saddle 3": ["F -0.858 0.297 -2.644", "Si -0.336 -0.012 -1.161", "N -0.249 1.312 -0.059", "Si 0.005 0.857 1.615", "N -1.400 -0.057 2.081", "Si -1.692 -1.501 1.202", "N -0.283 -2.482 1.222", "Si 1.176 -1.714 0.664", "N 1.336 -0.272 1.648", "N 0.909 -1.167 -0.971", "N -1.803 -0.919 -0.537", "F 3.414 -0.210 -1.960", "F -3.945 0.428 -0.702", "O 3.808 0.825 0.423", "O 1.518 1.427 -2.274", "O -2.851 2.720 -0.107", "H 0.419 2.013 -0.394", "H 0.230 2.034 2.464", "H 2.334 0.837 -2.233", "H -2.939 -2.198 1.536", "H -0.420 -3.461 0.962", "H 2.350 -2.592 0.757", "H 1.659 -0.473 2.601", "H 1.803 -0.932 -1.439", "H -2.721 -0.311 -0.638", "H -1.953 -1.728 -1.156", "H 2.988 0.551 0.885", "H 3.708 0.436 -0.487", "H -1.929 2.391 -0.071", "H 1.311 1.523 -3.214", "H -2.235 0.485 2.318", "H -3.355 1.891 -0.330"], "intermediate 3": ["F 1.213 -2.323 -1.652", "Si 0.512 -0.915 -0.995", "N 1.466 -0.998 0.477", "Si 0.689 -1.153 2.026", "N -0.055 0.369 2.421", "Si -1.254 0.890 1.303", "N -2.469 -0.322 1.153", "Si -1.868 -1.882 0.695", "N -0.625 -2.282 1.833", "N -1.099 -1.698 -0.888", "N -0.405 0.856 -0.280", "F -2.695 -0.519 -2.427", "F 1.331 3.091 -0.244", "O 0.911 2.640 -2.702", "O 0.952 -0.064 -2.334", "O 3.110 1.398 0.647", "H 2.190 -1.713 0.361", "H 1.648 -1.586 3.055", "H -2.045 -1.000 -1.790", "H -1.794 2.229 1.591", "H -3.358 -0.018 0.750", "H -2.932 -2.895 0.619", "H -0.992 -2.641 2.719", "H -1.014 -2.620 -1.330", "H -1.053 1.122 -1.031", "H 0.320 1.603 -0.275", "H 1.701 2.845 -3.224", "H 1.132 2.913 -1.756", "H 2.586 0.567 0.601", "H 0.861 0.916 -2.421", "H 0.563 1.102 2.775", "H 2.473 2.087 0.318"], "saddle 4": ["F 1.418 -2.292 -1.483", "Si 0.749 -0.838 -0.902", "N 1.648 -0.923 0.593", "Si 0.804 -1.161 2.094", "N -0.001 0.324 2.493", "Si -1.135 0.848 1.314", "N -2.347 -0.374 1.131", "Si -1.740 -1.923 0.700", "N -0.462 -2.324 1.772", "N -0.935 -1.653 -0.924", "N -0.265 0.791 -0.256", "F -2.055 0.369 -2.226", "F 1.153 3.124 -0.717", "O 0.178 2.363 -2.986", "O 1.251 -0.045 -2.248", "O 2.971 1.767 0.649", "H 2.403 -1.608 0.493", "H 1.710 -1.629 3.154", "H -1.538 -0.987 -1.508", "H -1.687 2.187 1.562", "H -3.233 -0.075 0.718", "H -2.766 -2.960 0.549", "H -0.756 -2.881 2.579", "H -0.858 -2.534 -1.446", "H -0.985 0.891 -1.010", "H 0.360 1.621 -0.346", "H -0.738 2.066 -2.836", "H 0.488 2.777 -2.128", "H 2.574 0.871 0.675", "H 0.895 0.841 -2.502", "H 0.578 1.058 2.909", "H 2.320 2.311 0.132"], "intermediate 4": ["F 2.748 1.009 1.233", "Si 1.359 0.200 0.669", "N 0.504 0.413 2.168", "Si -0.965 1.323 2.260", "N -2.242 0.415 1.502", "Si -1.951 0.019 -0.143", "N -1.698 1.466 -1.048", "Si -0.476 2.511 -0.433", "N -0.746 2.735 1.248", "N 1.069 1.564 -0.548", "N -0.323 -0.747 -0.129", "F 1.311 0.665 -2.898", "F 1.517 -3.151 -1.060", "O 0.394 -1.782 -3.044", "O 2.260 -1.079 0.200", "O -0.277 -3.646 0.743", "H 1.160 0.699 2.900", "H -1.285 1.694 3.647", "H 1.864 2.207 -0.446", "H -2.955 -0.875 -0.738", "H -1.817 1.402 -2.061", "H -0.324 3.753 -1.201", "H -1.382 3.509 1.459", "H 1.161 1.168 -1.581", "H -0.080 -1.022 -1.091", "H -0.363 -1.640 0.390", "H 0.799 -0.874 -3.016", "H 0.875 -2.323 -2.372", "H 0.190 -3.856 1.565", "H 1.916 -1.884 -0.294", "H -2.679 -0.320 2.063", "H 0.439 -3.554 0.054"], "saddle 5": ["F 2.833 0.668 -0.519", "Si 1.367 0.040 0.026", "N 1.512 0.313 1.741", "Si 0.356 1.120 2.715", "N -1.128 0.207 2.555", "Si -1.814 0.148 0.985", "N -1.989 1.739 0.335", "Si -0.570 2.716 0.416", "N 0.084 2.703 2.002", "N 0.662 1.799 -0.540", "N -0.491 -0.594 0.022", "F 0.546 0.026 -2.426", "F 0.084 -3.205 0.416", "O -0.836 -3.893 -1.941", "O 1.906 -1.496 -0.351", "O 0.676 -2.213 -3.608", "H 2.480 0.465 2.029", "H 0.754 1.260 4.126", "H 1.506 2.369 -0.657", "H -3.049 -0.643 0.879", "H -2.628 1.875 -0.451", "H -0.766 4.054 -0.161", "H -0.301 3.413 2.630", "H 0.347 1.577 -1.502", "H -0.699 -0.558 -0.989", "H -0.417 -1.616 0.251", "H -0.327 -3.310 -2.548", "H -0.501 -3.657 -1.036", "H 0.627 -1.309 -3.161", "H 1.302 -2.234 -0.082", "H -1.796 0.327 3.320", "H 0.271 -2.091 -4.479"]}, "run_times": ["search by a learned potential (OrbMol-v2) plus a model of solvation (32 atoms): 795 s on 32 vCPUs (AMD EPYC).", "convergence of saddles, with the descents to their ends, by B3LYP-D4 in C-PCM water, in PySCF, 7 runs (32 atoms): 393 to 1,711 s each on 16 vCPUs (AMD EPYC).", "relaxation of the lowest candidates by B3LYP-D4 in C-PCM water, in PySCF, 8 runs (32 atoms): 56 to 1,257 s each on 16 vCPUs (AMD EPYC).", "vibrations by B3LYP-D4 in C-PCM water, in PySCF, 11 runs (32 atoms): 1,038 to 1,912 s each on 32 vCPUs (AMD EPYC, Intel Xeon).", "def2-TZVPD single points in PySCF, in four functionals in SMD water, and in ωB97M-V also in C-PCM and a vacuum, 12 runs (32 atoms): 995 to 1,441 s each on 8 vCPUs (AMD EPYC, Intel Xeon).", "search by a learned potential (OrbMol-v2) plus a model of solvation, 4 runs (12 to 22 atoms): 138 to 333 s each on 16 vCPUs (AMD EPYC).", "relaxation of the lowest candidates by B3LYP-D4 in C-PCM water, in PySCF, 2 runs (20 to 22 atoms): 227 to 405 s each on 8 vCPUs (AMD EPYC).", "vibrations by B3LYP-D4 in C-PCM water, in PySCF, 2 runs (20 to 22 atoms): 473 to 690 s each on 16 vCPUs (AMD EPYC).", "relaxation of the lowest candidates by B3LYP-D4 in C-PCM water, in PySCF, 5 runs (2 to 12 atoms): 12 to 130 s each on 4 vCPUs (AMD EPYC, Intel Xeon).", "vibrations by B3LYP-D4 in C-PCM water, in PySCF, 4 runs (2 to 12 atoms): 7 to 189 s each on 4 vCPUs (AMD EPYC, Intel Xeon).", "def2-TZVPD single points in PySCF, in four functionals in SMD water, and in ωB97M-V also in C-PCM and a vacuum, 5 runs (2 to 22 atoms): 11 to 849 s each on 4 vCPUs (AMD EPYC, Intel Xeon).", "search by a learned potential (OrbMol-v2) plus a model of solvation (2 atoms): 11 s on 4 vCPUs (AMD EPYC)."]}